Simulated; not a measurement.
{"formula": "EuZr(BO3)2", "space_group": "R-3", "property": "orbital make-up of the electronic states", "method": {"name": "r²SCAN, with Löwdin's projections of the states", "program": "our DFT code", "known_error": "In our tests on 61 crystals, our DFT code and VASP agreed within 0.05 eV on a centre and 1 point on a share nine times in ten, but another choice of orbitals often changes a share by 10 to 60% of itself, and typically moves a centre by 0.1 eV, or by 0.3 for an early metal's d and 0.7 for a metal's p."}, "notes": ["Our DFT code projects the states on free atoms' orbitals, made orthogonal by Löwdin's method, and our own script averages over energy, so counts and shares are approximate.", "A shell's centre is the mean energy of the middle 80% of its filled states, over all its element's atoms, and its marks are the means around their 10% and 90% points. Its count includes its share of the bonds, so a formally empty shell has one too.", "What a shell has below the lowest energy that is counted, as in the 2s bands of N, O and F, is left out, so its count can be short.", "Energies are from the valence-band top, and states are counted down to −12 eV. A shell may have gaps between its marks, so its centre is a mean and needn't be a level. Weight in a distant band can pull a mark far out, and the centre too.", "The shares of the highest filled and the lowest empty state are means over any states that are degenerate with them. Those within 0.3 eV can differ, since a flatter band nearby can outweigh that state.", "The rest of the states lies in shells that aren't named, such as most elements' outer s, or in no orbital, as between the atoms. Most metals' empty p shells aren't projected on, so their neighbours' counts and shares take in part of that weight.", "The d shell of Eu is wide enough to take in part of the neighbours' states, so its weight in the filled states can be too high.", "These states are calculated without spin–orbit coupling, which would split Eu 4f.", "The remaining notes are on the crystal's structure and ground state.", "r²SCAN can make the volume of a compound of divalent Eu 5% too small.", "r²SCAN puts europium's filled 4f states too high, so the real gap may be much wider than r²SCAN's.", "r²SCAN can choose the wrong magnetic order, or give one to a crystal that really has none."], "caution": "The crystal's structure or ground state is in some doubt; see the notes after the results.", "structure": {"cell": {"a": 5.043, "c": 16.598}, "sites": [["Eu", "3a", 0, 0, 0], ["Zr", "3b", 0, 0, 0.5], ["B", "6c", 0, 0, 0.2406], ["O", "18f", 0.038, 0.4247, 0.9083]], "relaxed_in": "r²SCAN", "starting_structure": "a calculated one, made by putting other elements into a structure from the Materials Project or the Crystallography Open Database and relaxing it with the learned potential PET-OMat"}, "values": {"filled_shells": {"Eu 5d": {"electrons_per_atom": 0.7, "centre_eV": -7.09, "lower_mark_eV": -9.5, "upper_mark_eV": -5.3}, "Eu 4f": {"electrons_per_atom": 7.0, "centre_eV": -0.07, "lower_mark_eV": -0.1, "upper_mark_eV": 0.0}, "Zr 4d": {"electrons_per_atom": 1.7, "centre_eV": -7.83, "lower_mark_eV": -10.4, "upper_mark_eV": -5.3}, "B 2p": {"electrons_per_atom": 1.0, "centre_eV": -8.65, "lower_mark_eV": -9.5, "upper_mark_eV": -7.3}, "O 2p": {"electrons_per_atom": 4.9, "centre_eV": -6.95, "lower_mark_eV": -9.8, "upper_mark_eV": -4.9}}, "shares_within_0.3_eV_of_the_valence_band_top_percent": {"Eu 4f": 98, "Zr 4d": 1, "O 2p": 1}, "shares_within_0.3_eV_of_the_conduction_band_bottom_percent": {"Zr 4d": 77, "O 2p": 9, "B 2p": 6, "Eu 5d": 4, "Eu 4f": 1, "the rest": 3}, "shares_of_the_highest_filled_state_percent": {"Eu 4f": 98, "O 2p": 2}, "shares_of_the_lowest_empty_state_percent": {"Zr 4d": 76, "Eu 5d": 9, "O 2p": 6, "B 2p": 6, "the rest": 2}, "other_spins_edge_below_the_valence_band_top_eV": 4.5, "other_spins_edge_above_the_conduction_band_bottom_eV": 0.11, "top_and_bottom_have_opposite_spins": false}, "ground_state": {"method": "r²SCAN", "program": "our DFT code", "energy_above_hull_meV_per_atom": 0, "magnetic_order": "ferromagnetic", "kind_of_order_is_decided_in_this_method": false}, "notes_on_the_results": {"notes": ["The remaining notes are on the crystal's structure and ground state.", "The magnetic order is undecided, since the lowest states are too close to rank with confidence.", "The gap depends on the order: in r²SCAN and on the same k-points, another state, with opposed spins and no net moment, has a gap that is 0.06 eV wider."]}, "run_times": {"this_property": ["Our DFT code, r²SCAN single point with density of states (10 atoms, 7×7×7 k-mesh, 13×13×13 k-mesh for the density of states, spin-polarised): 47 s on 16 vCPUs (Intel Xeon)."]}}